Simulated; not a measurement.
{"formula": "NaHgNpBr6", "space_group": "P312", "property": "Mössbauer parameters", "of": {"nucleus": "237Np"}, "method": {"name": "r²SCAN", "program": "dft", "known_error": "In our tests its isomer shifts missed 6 measured ones by 6 mm/s on average, of a range of 92."}, "notes": ["The parameters are for atoms at rest. They are calculated with harder PAW data than usual. Velocities are for the γ ray of 59.54 keV. They are calculated without the U, on the structure and in the magnetic order that r²SCAN+U gave. The coupling is eQVzz, for the ground level's tabulated quadrupole moment Q of +3886 mb (Stone, IAEA, INDC(NDS)-0833, 2021).", "The isomer shift is against NpAl₂, from the density at the nucleus by a straight line that is fitted to the measured shifts of 6 sites. So few sites, of which only one is in a metal, make the known error itself unsure. The one of Np(VI) was missed by 16 mm/s when it was left out of the fit. We haven't compared this nucleus's calculated couplings with measured ones.", "Spin–orbit coupling is left out, which can move the gradients at and beside Hg and Np. In our tests it moved some heavy elements' by next to nothing, and Bi's in Bi₂Se₃ by over half.", "The gradients are those of the magnetic state, whose order, uneven filling of the orbitals or slight distortion can give a site a gradient or an asymmetry that the structure's symmetry forbids.", "The remaining notes are on the crystal's structure and ground state.", "The ground state's moments on neptunium are the spins alone, without the orbital moments that spin–orbit coupling brings. The real moments on neptunium, and their order, may be quite different, or they may vanish.", "With spin–orbit coupling a gap in r²SCAN+U is usually too narrow, so it needn't be nearer the real one than the gap without.", "r²SCAN+U can choose the wrong magnetic order, or give one to a crystal that really has none."], "caution": "The crystal's structure or ground state is in some doubt; see the notes after the results.", "structure": {"cell": {"a": 7.226, "c": 6.379}, "sites": [["Na", "1a", 0, 0, 0], ["Hg", "1d", "1/3", "2/3", 0.5], ["Np", "1e", "2/3", "1/3", 0], ["Br", "6l", 0.3357, -0.002, 0.7438]], "relaxed_in": "r²SCAN+U (U = 1 eV on Np)", "starting_structure": "a calculated one from the Alexandria database"}, "values": {"sites": {"Np": {"isomer_shift_mm_per_s": 28, "quadrupole_coupling_mm_per_s": null}}}, "ground_state": {"method": "r²SCAN+U", "program": "dft", "energy_above_hull_meV_per_atom": 80, "magnetic_order": "antiferromagnetic", "kind_of_order_is_decided_in_this_method": false}, "notes_on_the_results": {"notes": ["At Np the calculation gives a quadrupole coupling eQVzz of −8.38 mm/s, from Vzz = −4.28 at right angles to c and η = 0.54, with Vzz in 10²¹ V/m².", "No quadrupole coupling is given as a value, since the f shell may be partly filled, and this calculation can't be relied on for which of its orbitals are filled.", "No hyperfine field is given, since at Np it usually comes mostly from the 5f electrons' orbital moment, which needs spin–orbit coupling.", "The remaining notes are on the crystal's structure and ground state.", "The crystal's relaxation moved far from the starting structure.", "The magnetic order is undecided, since the orders that were compared may have ended in different structures or states.", "An order of the f orbitals strains the crystal by up to 0.6% and shifts atoms by up to 0.02 Å, which is averaged out in the structure that is given.", "The electrons with a U may settle in several states, and this is the lowest that a search found in this cell."]}, "run_times": {"this_property": ["r²SCAN single point (18 atoms, 16 k-points, spin-polarised): 2.8 min on 4 vCPUs (Intel Xeon).", "r²SCAN single point (18 atoms, 72 k-points, spin-polarised): 3.1 min on 16 vCPUs (Intel Xeon).", "r²SCAN single point with electric field gradients (18 atoms, 72 k-points, spin-polarised, 800 eV cutoff): 13 min on 16 vCPUs (Intel Xeon).", "Together these used 4.4 vCPU-hours."]}}